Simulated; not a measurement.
{"formula": "Li2AgRhCl6", "space_group": "R3", "property": "effective masses", "method": {"name": "r²SCAN without spin–orbit coupling or phonons, as the bare bands' conductivity masses, averaged over each edge's carriers at 300 K", "program": "The DFT code and BoltzTraP2 26.3.1"}, "notes": ["A carrier's mass is the harmonic mean over directions.", "The distance to the next band is the least at one k-point, among the states within 0.1 eV of the edge.", "Coordinates of k are in the reciprocal axes of the conventional cell.", "The remaining notes are on the crystal's structure and ground state.", "r²SCAN puts Cu's and Ag's filled d levels too high, so such a compound's gap is typically 1 to 2 eV too narrow, and can close."], "caution": "Some of these results are doubtful; see the notes after them.", "values": {"electron_mass_mₑ": 2.3, "electron_masses_by_direction_mₑ": {"in the ab plane": 2.9, "along c": 1.6}, "electron_density_of_states_mass_mₑ": 6.9, "effective_density_of_conduction_states_at_300_K_per_cm3": 4.5e+20, "conduction_bottom_at": "near k = (0.43, −0.33, 0.97)", "distance_to_the_next_conduction_band_eV": 0.19, "hole_mass_mₑ": 6.4, "hole_masses_by_direction_mₑ": {"in the ab plane": 6.5, "along c": 6.2}, "hole_density_of_states_mass_mₑ": 17, "effective_density_of_valence_states_at_300_K_per_cm3": 1.7e+21, "valence_top_at": "near k = (0.43, −0.33, 0.97)", "distance_to_the_next_valence_band_eV": 0.0}, "structure": {"cell": {"a": 6.321, "c": 17.457}, "sites": [["Li", "3a", 0, 0, 0], ["Li", "3a", 0, 0, 0.4828], ["Ag", "3a", 0, 0, 0.1881], ["Rh", "3a", 0, 0, 0.6744], ["Cl", "9b", 0.0116, 0.3181, 0.7503], ["Cl", "9b", 0.0181, 0.7126, 0.5933]], "relaxed_in": "r²SCAN", "starting_structure": "a calculated one from the Alexandria database"}, "ground_state": {"method": "r²SCAN", "program": "dft", "energy_above_hull_meV_per_atom": 23, "magnetic_order": "none"}, "notes_on_the_results": {"notes": ["HSE06 puts the conduction bottom at zone-boundary point k = (0, 0.5, 1), so the electrons' masses may differ from these.", "HSE06 puts the valence top near k = (0.5, −0.25, 0.75), so the holes' masses may differ from these."], "on_the_method": {"known_error": "We have no test on bands as narrow as its holes', whose masses depend strongly on the functional, and whose real carriers often hop as small polarons."}}, "run_times": {"this_property": ["r²SCAN single point with band energies, 2 runs (10 atoms, 4×4×4 k-mesh): 11 s (bands at 2 k-points) and 17 s (bands at 56 k-points) on 4 vCPUs (Intel Xeon).", "r²SCAN single point with band energies, 4 runs (10 atoms, 4×4×4 k-mesh): from 7 s (bands at 268 k-points) to 25 s (bands at 320 k-points) on 16 vCPUs, summing to 58 s.", "BoltzTraP2, band interpolation and Boltzmann transport (10 atoms, 5 bands, 573 irreducible k-points): 6 s on 4 vCPUs (AMD EPYC).", "Together these used 18 vCPU-minutes."]}}